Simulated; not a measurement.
{"formula": "Zn2Ga5", "space_group": "C2/c", "property": "optical response and colour of a metal", "method": {"name": "r²SCAN", "program": "dft", "known_error": "In our tests on 21 metals, its reflectance near 633 nm missed the measured one by 4 percentage points in the median, but by 19 to 28 in copper, TiN and AuAl₂, and in an earlier test by 38 in VN."}, "notes": ["The spectrum is that of independent particles, without local fields or spin–orbit coupling. The free electrons' damping isn't calculated, but taken as 0.1 eV. The transitions between bands are smeared by 0.1 eV, and their lifetimes, which would smooth peaks and dips, are left out.", "A reflectance is a flat surface's at normal incidence, and the colour is that of its mirror reflection in daylight. They and ε are means over polarisations. The film is free-standing and has that mean ε, and the sunlight is AM1.5G. The sphere is far smaller than the wavelength, and a value for a range is a mean over photon energy. The dip is the lowest clear local minimum from 390 to 750 nm, and its place is only rough.", "The lowest plasmon is taken as the first energy at which ε₁ rises through zero with an ε₂ under 2, or under 5 if that zero is sharp. The strongest peak of energy loss can lie far higher. Over 8 eV ε₁ often grazes zero, so the plasmon can be many eV wide, and another zero could have counted. Its energy hasn't been tested against measurement."], "caution": "The crystal's structure or ground state is in some doubt; see the notes after the results.", "values": {"unscreened_plasma_energy_of_free_electrons_eV": 9.28, "least_unscreened_plasma_energy_over_polarisations_eV": 7.93, "polarisation_of_plasmon_and_onset": "in the direction in which the crystal conducts best", "lowest_plasmon_eV": 13.53, "interband_onset_eV": null, "reflectance_percent": {"450 nm": 84, "550 nm": 82, "633 nm": 81, "650 nm": 82}, "permittivity_at_633_nm": {"ε1": -34, "ε2": 28}, "dip_in_reflectance": {"wavelength_nm": 600, "reflectance_percent": 81}, "interband_ε2": {"0.5 eV": 129, "0.75 eV": 89, "1 eV": 62, "1.25 eV": 45, "1.5 eV": 34, "2 eV": 26, "3 eV": 11, "5 eV": 1.9}, "plasmonic_quality_−ε1/ε2_at_633_nm": 1.2, "colour_CIELAB": {"L*": 92, "a*": 0, "b*": -2, "C*": 2}, "sunlight_absorbed_by_an_opaque_piece_percent": 14, "daylight_through_a_10_nm_film_percent": 10, "width_of_hyperbolic_range_eV": 0.0, "absorption_of_a_small_sphere_in_water_um2_per_um3": {"400 to 700 nm": 4.6, "700 to 1350 nm": 1.3}, "mean_interband_ε2_from_800_to_2500_nm": 67}, "structure": {"cell": {"a": 12.753, "b": 3.334, "c": 11.841, "beta": 107.47}, "sites": [["Zn", "8f", 0.07, 0.119, 0.1077], ["Ga", "4e", 0, 0.6146, 0.25], ["Ga", "8f", 0.1401, 0.3617, 0.4667], ["Ga", "8f", 0.2158, 0.1435, 0.8232]], "relaxed_in": "r²SCAN", "starting_structure": "a calculated one from the Alexandria database"}, "ground_state": {"method": "r²SCAN", "program": "dft", "energy_above_hull_meV_per_atom": 95, "magnetic_order": "none"}, "notes_on_the_results": {"notes": ["The free electrons' plasma energy is 9.28 eV (10.0 along b, 9.8 at 53° from a and 7.9 at 36° from c). The plasmon is given for light polarised in the direction in which the crystal conducts best. With the transitions between bands, the lowest plasmon lies at 13.53 eV, where that polarisation's ε₁ rises through zero and ε₂, with the free electrons' part, is 0.26.", "For light polarised in the direction in which the crystal conducts best, the ε₂ of the transitions between bands is already over 1 at 0.3 eV, the lowest energy that is looked at, so no onset is given. A clear window, in which it stays under 1 just above the plasmon, is looked for only where the plasmon lies under 5 eV.", "At 633 nm, by axis, ε is −47 + 28i at 45° from a, −39 + 22i along b and −16 + 32i at 27° from c. Depending on the polarisation, the reflectance runs from 71 to 87%, a contrast of 15 points by the unrounded values.", "The absorption of a small sphere of it in water has no strong, clear peak between 0.5 and 5 eV, but rises to 36 μm² per μm³ by 5 eV. The sphere's plasmon needs ε₁ near −3.5 and a small ε₂.", "The remaining notes are on the crystal's structure and ground state.", "Started from a learned potential's guess instead, DFT relaxes the crystal into another form, with space group C2/c and 17.90 Å³ per atom, which is 33 meV per atom lower, and which the energy above the hull doesn't count.", "Another structure of this formula, one built by analogy with a form of Mg₂Ga₅, in space group I4/mmm, lies 14 meV per atom below the crystal."]}, "run_times": {"this_property": ["r²SCAN single point with independent-particle optics (14 atoms, 324 k-points, 164 bands, k·p interpolation between the k-points): 2.2 min on 16 vCPUs (AMD EPYC)."]}}